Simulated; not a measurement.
{"series": "Competing phases: rutile TiO₂ with 1 Be for Ti in 8 formula units, made neutral, in the lowest arrangement found, stress-free", "what_changes": "what makes it neutral", "about": "These values are gathered from the members' own records, and the series may have further members that aren't given here. A pair of members is compared in the methods that have both. The methods disagree on it if two put it in opposite orders, each by more than any stated margin, and it's otherwise too close to tell if one is within that margin. Signs are counted likewise. A percentage is null where the mean size is within the margin. Agreement between methods doesn't show that they're right.", "quantities": [{"quantity": "the anatase phase's energy over the rutile one's, in meV per formula unit", "methods_and_checks": ["DFT in VASP at 0 K, in small ordered cells, from structures that the learned potential PET-MAD proposed. Each functional has its own relaxations, but for HSE06, which is on the r²SCAN+rVV10 structures. Of the checks against measurements that bear on such cells, r²SCAN+rVV10 passed none and missed 1, as the members' records say. A doped cell is one arrangement in one shape of cell, either of which can decide the sign of a change. Every method here puts undoped anatase, brookite and α-PbO₂-type TiO₂ below rutile, though all three are measured to lie above it."], "members": [{"member": "1 O vacancy", "note": "The anatase cell may be better seen as another phase, since in r²SCAN+rVV10 2 of its Ti's octahedra have twisted into trigonal prisms. The anatase cell is partly rebuilt, since its framework has 4 bonds that the ideal phase lacks. The anatase cell is at the edge of what counts as that phase, since in r²SCAN+rVV10, PBEsol and the LDA its bonds or its shape have changed by more than the search itself allowed. HSE06's energy for the anatase cell isn't for the form that r²SCAN+rVV10 kept, but for another of that functional's relaxed forms, which HSE06 puts 56 meV per formula unit lower.", "r²SCAN+rVV10": -30.9, "PBEsol": -37.9, "LDA": -66.8, "HSE06": -51.2}, {"member": "1 W for Ti", "note": "The rutile cell is partly rebuilt, since its framework has 1 bond that the ideal phase lacks.", "r²SCAN+rVV10": 29.8, "PBEsol": -10.6, "LDA": 11.9, "HSE06": -43.7}, {"member": "1 interstitial Be", "note": "The rutile cell is partly rebuilt, since its framework has 1 bond that the ideal phase lacks.", "r²SCAN+rVV10": 156.3, "PBEsol": 109.7, "LDA": 138.3, "HSE06": 91.5}, {"member": "2 F for O", "r²SCAN+rVV10": 38.1, "PBEsol": -15.7, "LDA": 11.5, "HSE06": -35.6}, {"member": "2 Sb for Ti", "note": "As the cell repeats, its added Be and Sb atoms form an endless network of sites under 4.7 Å apart. The rutile cell is partly rebuilt, since its framework has 1 bond that the ideal phase lacks.", "r²SCAN+rVV10": 122.1, "PBEsol": 73.5, "LDA": 104.8, "HSE06": 48.3}, {"member": "2 Ta for Ti", "note": "As the cell repeats, its added Ta and Be atoms form an endless network of sites under 4.7 Å apart. The rutile cell is partly rebuilt, since its framework has 1 bond that the ideal phase lacks.", "r²SCAN+rVV10": 70.4, "PBEsol": 23.6, "LDA": 47.7, "HSE06": -4.2}, {"member": "2 interstitial H", "note": "The rutile cell is partly rebuilt, since its framework has 1 bond that the ideal phase lacks.", "r²SCAN+rVV10": 64.4, "PBEsol": 16.0, "LDA": 33.8, "HSE06": 5.0}], "agreement": {"margin": 1.5, "all methods": {"on_each_member's_sign": {"agree": 4, "disagree": 3}, "on_each_pair's_order": {"agree": 19, "disagree": 2}}, "PBEsol against r²SCAN+rVV10": {"on_each_member's_sign": {"agree": 5, "disagree": 2}, "on_each_pair's_order": {"agree": 20, "disagree": 1}, "mean_difference": -41.7, "mean_absolute_difference_as_percent_of_the_mean_size": 57.0, "mean_absolute_difference_in_changes_between_members_as_percent_of_their_mean_size": 20.4}, "LDA against r²SCAN+rVV10": {"on_each_member's_sign": {"agree": 7, "disagree": 0}, "on_each_pair's_order": {"agree": 20, "disagree": 0, "too_close_to_tell": 1}, "mean_difference": -24.1, "mean_absolute_difference_as_percent_of_the_mean_size": 33.0, "mean_absolute_difference_in_changes_between_members_as_percent_of_their_mean_size": 11.5}, "HSE06 against r²SCAN+rVV10": {"on_each_member's_sign": {"agree": 4, "disagree": 3}, "on_each_pair's_order": {"agree": 20, "disagree": 1}, "mean_difference": -62.9, "mean_absolute_difference_as_percent_of_the_mean_size": 86.0, "mean_absolute_difference_in_changes_between_members_as_percent_of_their_mean_size": 25.8}}}, {"quantity": "the α-PbO₂-type phase's energy over the rutile one's, in meV per formula unit", "methods_and_checks": ["DFT in VASP at 0 K, in small ordered cells, from structures that the learned potential PET-MAD proposed. Each functional has its own relaxations, but for HSE06, which is on the r²SCAN+rVV10 structures. Of the checks against measurements that bear on such cells, r²SCAN+rVV10 passed none and missed 1, as the members' records say. A doped cell is one arrangement in one shape of cell, either of which can decide the sign of a change. Every method here puts undoped anatase, brookite and α-PbO₂-type TiO₂ below rutile, though all three are measured to lie above it."], "members": [{"member": "1 O vacancy", "note": "The α-PbO₂-type cell is partly rebuilt, since its framework has 1 bond that the ideal phase lacks.", "r²SCAN+rVV10": -13.0, "PBEsol": -18.2, "LDA": -21.6, "HSE06": -5.8}, {"member": "1 W for Ti", "note": "The rutile cell is partly rebuilt, since its framework has 1 bond that the ideal phase lacks. The α-PbO₂-type cell is partly rebuilt, since its framework has 1 bond that the ideal phase lacks.", "r²SCAN+rVV10": -23.9, "PBEsol": -17.6, "LDA": -33.6, "HSE06": 2.7}, {"member": "2 F for O", "note": "The α-PbO₂-type cell is partly rebuilt, since its framework has 1 bond that the ideal phase lacks.", "r²SCAN+rVV10": -15.1, "PBEsol": -19.2, "LDA": -24.6, "HSE06": -2.7}, {"member": "2 Sb for Ti", "note": "As the cell repeats, its added Be and Sb atoms form an endless network of sites under 4.7 Å apart. The rutile cell is partly rebuilt, since its framework has 1 bond that the ideal phase lacks. The α-PbO₂-type cell is partly rebuilt, since its framework has 1 bond that the ideal phase lacks.", "r²SCAN+rVV10": -0.2, "PBEsol": 6.7, "LDA": -5.3, "HSE06": 23.6}, {"member": "2 Ta for Ti", "note": "As the cell repeats, its added Ta and Be atoms form an endless network of sites under 4.7 Å apart. The rutile cell is partly rebuilt, since its framework has 1 bond that the ideal phase lacks. The α-PbO₂-type cell is partly rebuilt, since its framework has 1 bond that the ideal phase lacks.", "r²SCAN+rVV10": 1.3, "PBEsol": 7.6, "LDA": -2.5, "HSE06": 25.9}], "agreement": {"margin": 1.5, "all methods": {"on_each_member's_sign": {"agree": 2, "disagree": 3}, "on_each_pair's_order": {"agree": 6, "disagree": 3, "too_close_to_tell": 1}}, "PBEsol against r²SCAN+rVV10": {"on_each_member's_sign": {"agree": 3, "disagree": 0, "too_close_to_tell": 2}, "on_each_pair's_order": {"agree": 6, "disagree": 1, "too_close_to_tell": 3}, "mean_difference": 2.04, "mean_absolute_difference_as_percent_of_the_mean_size": 53.8, "mean_absolute_difference_in_changes_between_members_as_percent_of_their_mean_size": 53.0}, "LDA against r²SCAN+rVV10": {"on_each_member's_sign": {"agree": 3, "disagree": 0, "too_close_to_tell": 2}, "on_each_pair's_order": {"agree": 9, "disagree": 0, "too_close_to_tell": 1}, "mean_difference": -7.34, "mean_absolute_difference_as_percent_of_the_mean_size": 68.6, "mean_absolute_difference_in_changes_between_members_as_percent_of_their_mean_size": 24.8}, "HSE06 against r²SCAN+rVV10": {"on_each_member's_sign": {"agree": 2, "disagree": 1, "too_close_to_tell": 2}, "on_each_pair's_order": {"agree": 6, "disagree": 3, "too_close_to_tell": 1}, "mean_difference": 18.9, "mean_absolute_difference_as_percent_of_the_mean_size": 176.8, "mean_absolute_difference_in_changes_between_members_as_percent_of_their_mean_size": 78.1}}}]}